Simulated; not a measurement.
{"formula": "CdIn2Se4", "space_group": "Fd-3m", "property": "Bader charges", "method": {"name": "r²SCAN+rVV10, with Bader's analysis of the density", "program": "our DFT code", "known_error": "In our tests on over 100 crystals, our DFT code's and VASP's mean charges of an element differed by 0.01 e in the median, and by about 0.3 e at most, in perchlorates, where our DFT code's match a calculation with all the electrons."}, "notes": ["A Bader charge is not an oxidation state: in a salt it's usually smaller, and in an alloy it also counts how the atoms share the space.", "Our own script averages the atoms' charges, and gives any maximum of the density on a bond between two like atoms of a non-metal or metalloid to those atoms."], "caution": "The crystal's structure or ground state is in some doubt; see the notes after the results.", "structure": {"origin_choice": 2, "cell": {"a": 11.384}, "sites": [["Cd", "8a", 0.125, 0.125, 0.125], ["In", "16d", 0.5, 0.5, 0.5], ["Se", "32e", 0.259, 0.259, 0.259]], "relaxed_in": "r²SCAN+rVV10", "starting_structure": "a calculated one from the Materials Project"}, "values": {"mean_charges_e": {"Cd": 0.83, "In": 1.28, "Se": -0.85}, "mean_basin_volumes_Å3": {"Cd": 22.7, "In": 16.6, "Se": 32.1}}, "ground_state": {"method": "r²SCAN+rVV10", "program": "our DFT code", "energy_above_hull_meV_per_atom": 0, "magnetic_order": "none"}, "notes_on_the_results": {"notes": ["The remaining notes are on the crystal's structure and ground state.", "At its size, the gap in r²SCAN+rVV10 is typically 20 to 40% too narrow, by our tests, and can be under half the real one."]}, "run_times": {"this_property": ["Our DFT code, r²SCAN+rVV10 single point with Bader charges (14 atoms, 5×5×5 k-mesh): 53 s on 4 vCPUs (Intel Xeon)."]}}